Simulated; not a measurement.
{"formula": "Ag2P2O5F2", "space_group": "C2/c", "property": "dielectric response", "method": {"name": "r²SCAN perturbation theory for the field, and r²SCAN+rVV10 finite displacements for the vibrations, at 0 K", "program": "dft", "known_error": "In our tests against measurements, in r²SCAN, electronic permittivities under 5, in transition metals' compounds, were typically 10% off (4 crystals), and static ones under 20 were 4% off (85, mostly measured at room temperature)."}, "notes": ["The indices and the reflectance, at normal incidence, hold well below the gap and above the vibrations, and the polarisability is by Clausius and Mossotti's relation. A single permittivity is a mean over directions, and the single index and the reflectance follow from the mean electronic permittivity. The principal indices are listed lowest first, and the birefringence is their spread.", "Tensors have x along a and y in the plane of a and b, and a Born tensor is that of the atom at its site's listed position, with a row for each direction of the field. An element's sites are numbered in the structure's order.", "The listed frequencies are harmonic, at Γ and transverse, with each degenerate set given once. Stability away from Γ wasn't calculated.", "The remaining notes are on the crystal's structure and ground state.", "r²SCAN+rVV10 puts Cu's and Ag's filled d levels too high, so such a compound's gap is typically 0.8 to 1.5 eV too narrow, and can close."], "values": {"static_permittivity": 5.9, "electronic_permittivity": 2.82, "ionic_permittivity": 3.08, "refractive_index": 1.68, "principal_refractive_indices": [1.639, 1.674, 1.724], "birefringence": 0.084, "reflectance_below_the_gap": 0.064, "electronic_polarisability_Å3_per_formula_unit": 12.9, "static_permittivity_tensor": [[6.07, 0, -0.35], [0, 6.0, 0], [-0.35, 0, 5.63]], "electronic_permittivity_tensor": [[2.85, 0, -0.08], [0, 2.69, 0], [-0.08, 0, 2.92]], "born_charges_e": [{"site": "Ag", "mean": 1.38, "tensor": [[1.41, 0.1, -0.06], [0.08, 1.2, -0.03], [-0.02, -0.02, 1.52]]}, {"site": "P", "mean": 3.42, "tensor": [[3.52, -0.37, 0], [0.11, 3.23, -0.11], [-0.22, -0.34, 3.51]]}, {"site": "O1", "mean": -1.69, "tensor": [[-2.45, 0, -0.96], [0, -1.05, 0], [-0.88, 0, -1.57]]}, {"site": "O2", "mean": -1.49, "tensor": [[-1.32, -0.02, 0.21], [-0.14, -1.29, 0.4], [0.34, 0.43, -1.85]]}, {"site": "O3", "mean": -1.5, "tensor": [[-1.61, 0.05, 0.48], [-0.03, -1.22, -0.13], [0.45, -0.09, -1.66]]}, {"site": "F", "mean": -0.97, "tensor": [[-0.77, -0.4, -0.15], [-0.35, -1.4, -0.36], [-0.11, -0.36, -0.73]]}], "infrared_active_frequencies_cm-1": [38, 69, 77, 81, 95, 99, 118, 122, 139, 149, 190, 200, 285, 309, 317, 397, 431, 454, 458, 482, 515, 539, 713, 841, 880, 989, 1081, 1113, 1212, 1227], "permittivity_that_each_adds": [0.06, 0.01, 0.08, 0.01, 0.11, 0.78, 0.01, 0.03, 0.51, 0.56, 0.02, 0.01, 0.0, 0.01, 0.0, 0.0, 0.07, 0.0, 0.15, 0.14, 0.06, 0.01, 0.04, 0.07, 0.05, 0.09, 0.0, 0.06, 0.13, 0.0], "other_optical_frequencies_cm-1": [39, 51, 54, 59, 64, 75, 89, 96, 103, 120, 121, 154, 156, 178, 178, 287, 295, 299, 382, 426, 451, 463, 504, 524, 545, 730, 834, 870, 995, 1081, 1140, 1220, 1229], "highest_polar_longitudinal_frequency_cm-1": 1294}, "structure": {"cell": {"a": 11.863, "b": 7.425, "c": 6.522, "beta": 90.94}, "sites": [["Ag", "8f", 0.1389, 0.1289, 0.3741], ["P", "8f", 0.1043, 0.2924, 0.8688], ["O", "4e", 0, 0.6158, 0.25], ["O", "8f", 0.0628, 0.177, 0.0388], ["O", "8f", 0.1864, 0.2136, 0.7233], ["F", "8f", 0.1559, 0.4684, 0.9595]], "relaxed_in": "r²SCAN+rVV10", "starting_structure": "a guess, made by putting other elements into another crystal's structure, and relaxing or resizing it with learned potentials"}, "ground_state": {"method": "r²SCAN+rVV10", "program": "dft", "energy_above_hull_meV_per_atom": 2, "magnetic_order": "none"}, "notes_on_the_results": {"notes": ["Of the 3.08 that the ions add to the mean permittivity, 0.78 comes from the vibration at 99 cm⁻¹ (kinetic energy 47% Ag, 25% O, 16% P and 13% F), 0.56 from that at 149 cm⁻¹ (40% Ag, 35% O and 19% P) and 0.51 from that at 139 cm⁻¹ (48% O, 24% Ag and 19% P). The lowest vibration that adds 0.1 or more is at 95 cm⁻¹ (36% F, 34% Ag, 18% O and 12% P), and adds 0.11. The polar vibrations' mean frequency, weighted by what each adds and taken over inverse squares, is 136 cm⁻¹. That leaves out those under 77 cm⁻¹, which together add only 0.07.", "The lowest optical vibration's kinetic energy is 59% Ag, 21% O and 17% F, and the highest one's 55% O and 45% P.", "The structure's symmetry forbids piezoelectricity."]}, "run_times": {"this_property": ["r²SCAN+rVV10 finite-difference Γ-point phonons with their ground state (22 atoms, 50 k-points): 5.5 min on 16 vCPUs (Intel Xeon).", "r²SCAN DFPT permittivity and Born charges with their ground state (22 atoms, 50 k-points, further k-points of its own for the field's response): 1.9 min on 16 vCPUs (Intel Xeon).", "Together these used 2.0 vCPU-hours."]}}